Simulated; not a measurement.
{"formula": "CePt", "space_group": "Cmcm", "property": "optical response and colour of a metal", "method": {"name": "r²SCAN", "program": "dft", "known_error": "In our tests on 21 metals, its reflectance near 633 nm missed the measured one by 4 percentage points in the median, but by 19 to 28 in copper, TiN and AuAl₂, and in an earlier test by 38 in VN."}, "notes": ["The spectrum is that of independent particles, without local fields or spin–orbit coupling. The free electrons' damping isn't calculated, but taken as 0.1 eV. The transitions between bands are smeared by 0.1 eV, and their lifetimes, which would smooth peaks and dips, are left out.", "A reflectance is a flat surface's at normal incidence, and the colour is that of its mirror reflection in daylight. They and ε are means over polarisations. The film is free-standing and has that mean ε, and the sunlight is AM1.5G. The sphere is far smaller than the wavelength, and a value for a range is a mean over photon energy. The dip is the lowest clear local minimum from 390 to 750 nm, and its place is only rough.", "These are the figures of the magnetic order that is given, and can change much with that order. The plasma energy and colour can be far off if the moments are false. Correlation, which makes the electrons of a narrow f band heavier, is left out, so the real plasma energies are probably lower. r²SCAN misplaces the f levels of Ce, so the transitions from or to them are unreliable.", "The lowest plasmon is taken as the first energy at which ε₁ rises through zero with an ε₂ under 2, or under 5 if that zero is sharp. The strongest peak of energy loss can lie far higher. Over 8 eV ε₁ often grazes zero, so the plasmon can be many eV wide, and another zero could have counted. Its energy hasn't been tested against measurement.", "The remaining notes are on the crystal's structure and ground state.", "One compound that might be among its lowest competing phases, Ce₅Pt₄ (structure by analogy, space group Pnma, with 36 atoms in its primitive cell), went uncalculated, so the energy above the hull may be too low.", "r²SCAN leaves the 4f electron of trivalent Ce at the Fermi level, which can make an insulator a metal. A partly filled 4f shell has several states in r²SCAN, and a calculation can end in one that is up to 0.1 eV per atom above the lowest.", "r²SCAN can give a metal moments that are too large, or that the real one lacks, and can choose the wrong order."], "caution": "The crystal's structure or ground state is in some doubt; see the notes after the results.", "values": {"unscreened_plasma_energy_of_free_electrons_eV": 4.65, "least_unscreened_plasma_energy_over_polarisations_eV": 4.16, "polarisation_of_plasmon_and_onset": "along c", "lowest_plasmon_eV": 11.5, "interband_onset_eV": null, "reflectance_percent": {"450 nm": 49, "550 nm": 45, "633 nm": 41, "650 nm": 41}, "permittivity_at_633_nm": {"ε1": 7.6, "ε2": 13}, "dip_in_reflectance": {"wavelength_nm": 720, "reflectance_percent": 37}, "interband_ε2": {"0.5 eV": 33, "0.75 eV": 20, "1 eV": 14, "1.25 eV": 11, "1.5 eV": 9.4, "2 eV": 13, "3 eV": 16, "5 eV": 9.9}, "colour_CIELAB": {"L*": 72, "a*": 0, "b*": -5, "C*": 5}, "sunlight_absorbed_by_an_opaque_piece_percent": 47, "daylight_through_a_10_nm_film_percent": 28, "width_of_hyperbolic_range_eV": 0.0, "absorption_of_a_small_sphere_in_water_um2_per_um3": {"400 to 700 nm": 12, "700 to 1350 nm": 9.8}, "mean_interband_ε2_from_800_to_2500_nm": 16}, "structure": {"cell": {"a": 3.899, "b": 11.183, "c": 4.423}, "sites": [["Ce", "4c", 0, 0.1367, 0.25], ["Pt", "4c", 0, 0.4077, 0.25]], "relaxed_in": "r²SCAN", "starting_structure": "a measured one from the Crystallography Open Database"}, "ground_state": {"method": "r²SCAN", "program": "dft", "energy_above_hull_meV_per_atom": 0, "magnetic_order": "ferromagnetic", "kind_of_order_is_decided_in_this_method": false}, "notes_on_the_results": {"notes": ["The DFT code found the electrons' ground state again for the spectrum, with its own PAW datasets, at the structure that an earlier build had relaxed. The spectrum's ε₁ includes, at each photon energy, the part from the empty bands above those that are summed, and from the atoms' cores where their datasets allow that.", "The free electrons' plasma energy is 4.65 eV (4.6 along a, 4.2 along b and 5.1 along c). The plasmon is given for light polarised along c, where the crystal conducts best. That polarisation's ε₁ first rises through zero at 1.45 eV, but with an ε₂ of 10 that is too damped to count as a plasmon. The lowest zero that is sharp, or has little loss, is the plasmon at 11.50 eV.", "Up to 8 eV, the mean ε₂ of the transitions between bands has a local peak of 18 at 2.7 eV. For light polarised along c, the ε₂ of the transitions between bands is already over 1 at 0.3 eV, the lowest energy that is looked at, so no onset is given. A clear window, in which it stays under 1 just above the plasmon, is looked for only where the plasmon lies under 5 eV.", "At 633 nm, depending on the polarisation, it reflects 40% along a, 40% along b and 44% along c, a contrast of 4 points.", "Between 0.5 and 5 eV, a small sphere of it in water absorbs with its most prominent peak at 1.44 eV, where its cross-section for each volume is 14 μm² per μm³ and ε is −3.3 + 11i for the polarisation that absorbs most. By 5 eV that cross-section has risen further, to 53. The sphere's plasmon needs ε₁ near −3.5 and a small ε₂.", "From 2.85 eV to 3.20 eV, ε₁ is negative for one polarisation and positive for another, and that is the widest of several such stretches. But to count as hyperbolic it has to be larger in size than ε₂ in both, and no such range is 0.05 eV wide. Within that stretch it comes nearest at 3.11 eV, where ε is 2.0 + 18i along a, −1.1 + 15i along b and −1.6 + 15i along c.", "The remaining notes are on the crystal's structure and ground state.", "Learned potentials relaxed some other structures of this formula and put them higher, and DFT didn't calculate them, so one may still be lower.", "The magnetic order is undecided, since the lowest states are too close to rank with confidence."]}, "run_times": {"this_property": ["r²SCAN single point with independent-particle optics (4 atoms, 2,160 k-points, 65 empty bands, k·p interpolation between 1,080 of the k-points, spin-polarised): 81 s on 16 vCPUs (Intel Xeon)."]}}